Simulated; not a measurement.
{"formula": "RbCuC2", "space_group": "P4/mmm", "property": "lattice thermal conductivity", "of": {"temperature_K": 600}, "method": {"name": "the phonons' Boltzmann equation by relaxation times, with three-phonon and isotope scattering, and wave-like tunnelling between branches, on forces from r²SCAN", "program": "The DFT code and phono3py 4.13, with our own scripts for the force constants", "known_error": "In our tests near 300 K, some in PBEsol, crystals that were too anharmonic for this method or had imaginary modes came out at 0.3 to 4 times the measured value."}, "notes": ["Wavevectors q are in the reciprocal axes of the conventional cell.", "The remaining notes are on the crystal's structure and ground state.", "A real form can lie above another if it is made at high pressure or temperature. DFT can also misrank two forms, as r²SCAN puts rutile above anatase, and hcp Co above bcc.", "In an intermetallic compound, boride, carbide or silicide of a transition metal, the gap in r²SCAN can be too wide as well as too narrow."], "caution": "Some of these results are doubtful; see the notes after them.", "values": {"conductivity_W_per_m_K": null}, "structure": {"cell": {"a": 4.504, "c": 4.905}, "sites": [["Rb", "1a", 0, 0, 0], ["Cu", "1d", 0.5, 0.5, 0.5], ["C", "2h", 0.5, 0.5, 0.1271]], "relaxed_in": "r²SCAN", "starting_structure": "a measured one from the Crystallography Open Database"}, "ground_state": {"method": "r²SCAN", "program": "dft", "energy_above_hull_meV_per_atom": 271, "magnetic_order": "none"}, "notes_on_the_results": {"notes": ["The conductivity isn't settled, since the fitted force constants give imaginary phonons, among them a long sound wave of 1i cm⁻¹ at q = (0, 0, 1/15) (in the Brillouin zone of P4/mmm), moving the atoms mostly perpendicular to c, with 50% of its kinetic energy on Rb, 36% on Cu and 14% on C, which may be the fit's error or a real instability.", "With the imaginary modes simply left out, phono3py gives 15 W/(m K) at 600 K, as a mean over directions, with principal values from 1.9 to 41. That is by relaxation times and tunnelling, and without four-phonon scattering. It may be far off, and counts as no value. In our test in DFT, five real crystals with modes of up to 110i cm⁻¹ came out at 0.3 to 1.9 times their measured conductivities.", "A separate calculation of its harmonic spectrum, by frozen waves, found no imaginary mode at its own wavevectors.", "The remaining notes are on the crystal's structure and ground state.", "Another structure of this formula, a measured one (COD 1536170) in space group P4_2/mmc, lies 7 meV per atom below the crystal."]}, "run_times": {"this_property": ["Drawing of randomly displaced supercells: 2 s on 4 vCPUs (AMD EPYC).", "r²SCAN single point, 80 runs: from 9 s (16 atoms, 2×2×2 k-mesh) to 48 s (28 atoms, 12 k-points) on 4 vCPUs (Intel Xeon), summing to 39 min.", "r²SCAN single point, 20 runs: from 8 s (32 atoms, 12 k-points) to 31 s (32 atoms, 3×3×3 k-mesh) on 16 vCPUs (Intel Xeon), summing to 4.9 min.", "r²SCAN DFPT permittivity and Born charges with their ground state (4 atoms, 150 k-points, 900-point k-mesh for the density and further k-points of its own for the field's response): 46 s on 4 vCPUs (Intel Xeon).", "phono3py, harmonic phonons, after a fit of force constants to given forces (4 atoms, 3,375 q-points): 5 s on 16 vCPUs (AMD EPYC).", "phono3py, phonon Boltzmann transport by relaxation times with three-phonon scattering, after a fit of force constants to given forces (4 atoms, 3,375 q-points): 75 s on 16 vCPUs (AMD EPYC).", "Together these used 4.3 vCPU-hours."]}}